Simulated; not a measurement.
{"formula": "Ca2Cu5Zn5", "space_group": "Pmmm", "property": "plasma frequency and Fermi velocity", "method": {"name": "r²SCAN", "program": "The DFT code and BoltzTraP2 26.3.1", "known_error": "In our tests on 28 metals, its plasma frequencies missed the measured ones by 13% in the median and were mostly too high, most of all in the magnets Fe and FeSn, at 1.7 and 2.6 times the measured."}, "notes": ["BoltzTraP2 interpolated the bands from 9306 irreducible k-points. The sums over the Fermi surface are at 300 K, without spin–orbit coupling. The plasma frequency is Drude's, unscreened. All electrons are taken to have one mean free path λ, which isn't calculated. Correlations that make electrons heavier are left out."], "structure": {"cell": {"a": 4.074, "b": 5.217, "c": 8.95}, "sites": [["Ca", "1a", 0, 0, 0], ["Ca", "1g", 0, 0.5, 0.5], ["Cu", "1d", 0.5, 0, 0.5], ["Cu", "2q", 0, 0, 0.337], ["Cu", "2r", 0, 0.5, 0.1662], ["Zn", "1f", 0.5, 0.5, 0], ["Zn", "4v", 0.5, 0.249, 0.2549]], "relaxed_in": "r²SCAN", "starting_structure": "a calculated one from the Alexandria database"}, "values": {"plasma_frequency_eV": 6.64, "rms_fermi_velocity_1e5_m_per_s": 8.27, "resistivity_times_mean_free_path_1e-16_ohm_m2": 10.0, "lowest_plasma_frequency_eV": 5.9, "highest_plasma_frequency_eV": 7.88, "resistivity_times_mean_free_path_along_best_axis_1e-16_ohm_m2": 7.44, "resistivity_times_mean_free_path_along_worst_axis_1e-16_ohm_m2": 12.4}, "ground_state": {"method": "r²SCAN", "program": "dft", "energy_above_hull_meV_per_atom": 0, "magnetic_order": "none"}, "notes_on_the_results": {"notes": ["The plasma frequency is 7.88 eV along a, 5.95 along c and 5.90 along b, with a root mean square of 6.64. On their own k-mesh, these sums have 0.39 states per eV and atom at the Fermi level.", "The resistivity times λ is 7.44 × 10⁻¹⁶ Ω m² along a, 11.9 along b and 12.4 along c, with a harmonic mean of 10.0."]}, "run_times": {"this_property": ["r²SCAN single point with band energies, 23 runs (12 atoms, 252 k-points): from 11 s (bands at 80 k-points) to 41 s (bands at 1,034 k-points) on 16 vCPUs (AMD EPYC), summing to 11 min.", "BoltzTraP2, band interpolation and Boltzmann transport, 4 runs (12 atoms, 8 bands): from 10 s (80 irreducible k-points) to 18 s (1,260 irreducible k-points) on 4 vCPUs (Intel Xeon), summing to 56 s.", "BoltzTraP2, band interpolation and Boltzmann transport, 2 runs (12 atoms, 8 bands): 45 s (3,400 irreducible k-points) and 4.6 min (9,306 irreducible k-points) on 32 vCPUs.", "Together these used 5.9 vCPU-hours."]}}